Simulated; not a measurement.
{"formula": "IrMoO6", "space_group": "P2_1/c", "property": "plasma frequency and Fermi velocity", "method": {"name": "r²SCAN", "program": "The DFT code and BoltzTraP2 26.3.1", "known_error": "In our tests on 28 metals, its plasma frequencies missed the measured ones by 13% in the median and were mostly too high, most of all in the magnets Fe and FeSn, at 1.7 and 2.6 times the measured."}, "notes": ["BoltzTraP2 interpolated the bands from 3892 irreducible k-points. The sums over the Fermi surface are at 300 K, without spin–orbit coupling. The plasma frequency is Drude's, unscreened. All electrons are taken to have one mean free path λ, which isn't calculated. Correlations that make electrons heavier are left out.", "These are the figures of the magnetic order that is given, and can change much with that order.", "The remaining notes are on the crystal's structure and ground state.", "Without a U, r²SCAN can turn an insulating oxide or halide with moments into a metal.", "The magnetic orders were compared without spin–orbit coupling, which is strong on Ir, and can change which is lowest.", "r²SCAN can give a metal moments that are too large, or that the real one lacks, and can choose the wrong order."], "caution": "Some of these results are doubtful; see the notes after them.", "values": {"plasma_frequency_eV": 2.44, "rms_fermi_velocity_1e5_m_per_s": 4.38, "resistivity_times_mean_free_path_1e-16_ohm_m2": 38.5, "lowest_plasma_frequency_eV": 0.16, "highest_plasma_frequency_eV": 3.04, "resistivity_times_mean_free_path_along_best_axis_1e-16_ohm_m2": 24.9, "resistivity_times_mean_free_path_along_worst_axis_1e-16_ohm_m2": null}, "structure": {"cell": {"a": 5.203, "b": 5.255, "c": 9.076, "beta": 124.97}, "sites": [["Ir", "2a", 0, 0, 0], ["Mo", "2d", 0.5, 0, 0.5], ["O", "4e", 0.1799, 0.2101, 0.472], ["O", "4e", 0.2625, 0.709, 0.4718], ["O", "4e", 0.3053, 0.0081, 0.2494]], "relaxed_in": "r²SCAN", "starting_structure": "a calculated one from the Alexandria database"}, "ground_state": {"method": "r²SCAN", "program": "dft", "energy_above_hull_meV_per_atom": 123, "magnetic_order": "antiferromagnetic"}, "notes_on_the_results": {"notes": ["The plasma frequency is 3.04 eV along b, 2.93 along a and 0.16 normal to the ab plane, with a root mean square of 2.44.", "The resistivity times λ is 24.9 × 10⁻¹⁶ Ω m² along b, 26.5 along a and 6200 normal to the ab plane, with a harmonic mean of 38.5. A product of over 999 isn't given as a value, since it is only rough, and the k-mesh's noise can make it far too low.", "A plasma frequency under 0.2 eV may be mostly the k-mesh's noise.", "The remaining notes are on the crystal's structure and ground state.", "Spin–orbit coupling takes the ground state's density of states at the Fermi level from 0.15 to 0.21 per eV per atom."]}, "run_times": {"this_property": ["r²SCAN single point with band energies, 13 runs (16 atoms, 420 k-points, spin-polarised): from 40 s (bands at 487 k-points) to 58 s (bands at 320 k-points) on 16 vCPUs (AMD EPYC), summing to 11 min.", "BoltzTraP2, band interpolation and Boltzmann transport, 3 runs (16 atoms, 12 bands): from 6 s (176 irreducible k-points) to 12 s (1,353 irreducible k-points) on 4 vCPUs (AMD EPYC), summing to 24 s.", "BoltzTraP2, band interpolation and Boltzmann transport (16 atoms, 12 bands, 3,892 irreducible k-points): 25 s on 32 vCPUs (AMD EPYC).", "Together these used 3.1 vCPU-hours."]}}